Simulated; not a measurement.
{"formula": "Ca4RhSb", "space_group": "C2/c", "property": "magnetic ground state among collinear orders", "method": {"name": "r²SCAN", "program": "dft", "known_error": "On metals with no moment on V to Ni or in an f shell in our tests, it told rightly whether a magnet has a net moment or is an antiferromagnet in 4 of 7, gave moments to 7 of 18 that have no magnetic order, and made weak magnets' moments several times too large. Its competing phases and elements may have used any of our builds. Put on one zero, their energies agreed within 0.13 meV per atom in nine of ten, but about one magnetic run in fifty ended in another state."}, "notes": ["The moments are spins alone, and a site's is that within a sphere whose radius is about 0.4 of its atom's shortest bond.", "The values with spin–orbit coupling rest on a further run, with no atom moved and the spins started along c. All the others leave it out."], "caution": "Some of these results are doubtful; see the notes after them.", "values": {"magnetic_order": "ferromagnetic", "kind_of_order_is_decided_in_this_method": false, "net_moment_μB_per_formula_unit": 0.22, "magnetisation_T": 0.014, "site_moments_μB": {"Rh": 0.06}, "spin_polarisation_at_fermi_level_percent": -2, "with_spin_orbit": {"net_spin_moment_μB_per_formula_unit": 0.2}, "without_it_on_the_same_k_points": {"net_spin_moment_μB_per_formula_unit": 0.2}, "list_of_orders": [{"order": "parallel spins", "energy_meV_per_magnetic_atom": 0}, {"order": "no moments", "energy_meV_per_magnetic_atom": 18.6}]}, "structure": {"cell": {"a": 9.408, "b": 13.867, "c": 6.427, "beta": 119.88}, "sites": [["Ca", "8f", 0.1154, 0.1706, 0.0815], ["Ca", "8f", 0.2206, 0.4406, 0.3029], ["Rh", "4e", 0, 0.0016, 0.25], ["Sb", "4e", 0, 0.6332, 0.25]], "relaxed_in": "r²SCAN", "starting_structure": "a calculated one from the Alexandria database"}, "ground_state": {"method": "r²SCAN", "program": "dft", "energy_above_hull_meV_per_atom": 47}, "notes_on_the_results": {"notes": ["A rougher run with slight opposed spins ended close enough in energy to parallel spins that those may not be the lowest, so the kind of order isn't decided.", "By their coarse meshes of k-points, the list's energies can be several meV off.", "The polarisation is averaged over about 0.1 eV, and is negative since it favours the minority spin.", "DFT often gives a metal weak moments that the real one lacks, so this one's may not be real.", "This is the lowest state found from eight collinear starts. The list's distances and energies, per Rh, are from rougher runs with fewer k-points, on the structure relaxed from parallel spins. With the full k-points, and relaxed only where that promised a gain, the best other state lies 20 meV per Rh higher. Most of the moment lies outside the spheres of the atoms that count as magnetic, so these energies aren't couplings between those atoms' spins. One rougher run, whose opposed spins are slight within the atomic spheres, ended 4.1 meV per Rh above parallel spins, and isn't counted among the other states. So parallel spins may lead by less or not at all."]}}